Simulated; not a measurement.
{"formula": "BaO2", "space_group": "C2/c", "property": "point defect", "of": {"defect": "N on O's site"}, "method": {"name": "HSE06 supercell at one k-point, with the atoms held where r²SCAN left them after a search in PBEsol, and corrected for its size", "program": "VASP 6.6.1, with our DFT code for the band gap and the permittivities, and pydefect 0.10.1 for the correction"}, "notes": ["Charges from +1 to −1 were calculated, in a supercell of 54 atoms whose images lie 9.5 Å apart. There, at one mean-value k-point, away from Γ, VASP relaxed twelve defect structures with PBEsol, and then, with r²SCAN, the best at each charge that the defect held. A relaxation stops, often at its first step in the second functional, once it is predicted to gain under 4 meV more in the first or 8 meV in the second, and that gain is counted. One that runs out of steps may have up to 50 meV left. The size correction (after Kumagai and Oba) uses a static permittivity of 13.2 to 19.2 by axis.", "Only the nearest neighbours are listed, so longer bonds may be left out.", "The remaining notes are on the crystal's structure and ground state.", "The gap in r²SCAN is typically 20 to 30% too narrow, by our tests."], "caution": "Some of these results are doubtful; see the notes after them.", "values": {"host_band_gap_eV": 4.99, "stable_charges": [1, 0, -1], "transition_levels": [{"charges": "+1/0", "above_valence_band_eV": 1.29, "below_conduction_band_eV": 3.7}, {"charges": "0/-1", "above_valence_band_eV": 2.95, "below_conduction_band_eV": 2.04}]}, "structure": {"cell": {"a": 6.978, "b": 4.308, "c": 6.764, "beta": 101.95}, "sites": [["Ba", "4e", 0, 0.1712, 0.25], ["O", "8f", 0.1882, 0.371, 0.9433]], "relaxed_in": "r²SCAN", "starting_structure": "a calculated one from the Alexandria database"}, "ground_state": {"method": "r²SCAN", "program": "our DFT code", "energy_above_hull_meV_per_atom": 32, "magnetic_order": "none"}, "notes_on_the_results": {"notes": ["VASP then ran HSE06 on three of the defect's structures and on the perfect cell, with the atoms held. Those are the states that were stable in r²SCAN or might become so, and the hybrid hasn't tested any other charge. The valence-band top is the perfect cell's highest level, moved by r²SCAN's step from its k-point to the true top, and the gap of 5.0 eV is HSE06's by our DFT code.", "As the Fermi level rises through the gap, the defect's charge goes from +1 to 0, then −1. (+1/0) lies 1.29 eV above the valence-band top and 3.70 eV below the conduction-band bottom. (0/−1) lies 2.95 eV above the valence-band top and 2.04 eV below the conduction-band bottom.", "Counting from the valence-band top, the study from r²SCAN's energies, in the same gap, has (+1/0) at 1.33 eV; (0/−1) at 2.86 eV.", "At a charge of −1, it has 2 O at 1.45 Å, where O had 1 O at 1.46 Å, and lies 0.3 Å off the site, and one O atom has moved 2.0 Å towards the defect's site. At a charge of 0, with one unpaired electron and 55% of the atoms' spin on one N, it has 2 O at 1.35 Å, where O had 1 O at 1.46 Å, and one O atom has moved 2.1 Å towards the defect's site. At a charge of +1, it has 2 O at 1.27 Å, where O had 1 O at 1.46 Å, and one O atom has moved 2.2 Å towards the defect's site.", "At a charge of +1, HSE06 leaves a force of 1.7 eV/Å, net of any in the perfect cell, on an atom, so that state might gain up to some tenths of an eV by relaxing.", "In the study in r²SCAN, the last electron at a charge of −1 is bound hardly more deeply, if at all, than one that traps itself in the perfect crystal, which gains perhaps 2.62 eV with its self-interaction avoided. So it may belong or pass to the host, and that charge may not be stable. HSE06 often makes so wide a gap too narrow, by a few tenths of an eV or, in the widest, by over 2 eV, so levels may lie further from one edge or both than is given, and one just inside the true gap may be missed.", "The remaining notes are on the crystal's structure and ground state.", "The crystal lies 32 meV per atom above another structure of this formula, a measured one (COD 9013413) in space group I4/mmm."], "on_the_method": {"known_error": "Only two deep acceptors' levels were checked, which were 0.06 and 0.13 eV deeper than measured."}}, "run_times": {"this_property": ["Our DFT code, r²SCAN single point (6 atoms, 96 k-points): 5 s on 4 vCPUs (AMD EPYC).", "Our DFT code, HSE06 single point with band energies (6 atoms, 63 k-points, bands at 3 k-points): 26 s on 16 vCPUs (AMD EPYC).", "Our DFT code, r²SCAN single point with band energies (6 atoms, 196 k-points, bands at 4 k-points): 9 s on 4 vCPUs (AMD EPYC).", "Our DFT code, r²SCAN DFPT Γ-point phonons, permittivity and Born charges with their ground state (6 atoms, 96 k-points, further k-points of its own for the field's response): 13 s on 16 vCPUs (AMD EPYC).", "pydefect, finite-size charge corrections, 13 runs: 2 to 3 s each on 4 vCPUs, summing to 28 s.", "Its runs, timed or not, include those on the perfect crystal, and the semilocal search for the defect's structures."]}}